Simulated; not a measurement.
{"formula": "Ni13Pd2", "space_group": "P-1", "property": "band gap", "method": {"name": "HSE06, without phonons or spin–orbit coupling", "program": "dft", "known_error": "In our tests HSE06 closed several narrow gaps, of up to 0.3 eV, and an optical one of 0.75 eV. A zero can also be false where the real crystal has a lower symmetry."}, "notes": ["The remaining notes are on the crystal's structure and ground state.", "r²SCAN can give a metal moments that are too large, or that the real one lacks, and can choose the wrong order."], "values": {"band_gap_eV": 0.0}, "structure": {"cell": {"a": 6.049, "b": 6.072, "c": 6.079, "alpha": 116.64, "beta": 117.03, "gamma": 91.41}, "sites": [["Ni", "1a", 0, 0, 0], ["Ni", "2i", 0.0694, 0.7129, 0.1963], ["Ni", "2i", 0.1174, 0.1511, 0.491], ["Ni", "2i", 0.2749, 0.4239, 0.3622], ["Ni", "2i", 0.3195, 0.1424, 0.9317], ["Ni", "2i", 0.4523, 0.605, 0.1903], ["Ni", "2i", 0.4894, 0.0771, 0.3471], ["Pd", "2i", 0.199, 0.6594, 0.7779]], "relaxed_in": "r²SCAN", "starting_structure": "a calculated one from the Alexandria database"}, "ground_state": {"method": "r²SCAN", "program": "dft", "energy_above_hull_meV_per_atom": 108, "band_gap_eV": 0.0, "magnetic_order": "ferromagnetic"}, "notes_on_the_results": {"notes": ["Neither spin has a gap at the Fermi level in HSE06.", "HSE06's result is from a start with a U on the d or f orbitals (but none in the result), which ends 8 meV per atom below the usual start, with no atom moved."]}, "run_times": {"this_property": ["HSE06 single point with band energies, 2 runs (15 atoms, 5×5×5 k-mesh, bands at 15 k-points, spin-polarised): 8.3 to 11 min each on 16 vCPUs.", "HSE06 single point (15 atoms, 5×5×5 k-mesh, spin-polarised): 7.4 min on 16 vCPUs (AMD EPYC).", "Together these used 7.1 vCPU-hours."]}}